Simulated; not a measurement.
{"formula": "MnAl2O4", "space_group": "Fd-3m", "property": "the elastic constants, and the bulk, shear and Young's moduli", "method": {"name": "small strains, starting from the crystal as relaxed in vdW-DF2", "program": "VASP 6.6.1", "run_in": "vdW-DF2", "as_run": ["VASP strained the relaxed crystal, in vdW-DF2."], "in_general": "The cell is strained slightly along each independent direction, its atoms are relaxed, and the elastic constants are read from the stresses, in the ground state's own method and magnetic order. The moduli are Hill's means for a dense polycrystal at 0 K. They say how a perfect crystal gives at first, and nothing of when it yields or breaks. Our DFT code, VASP or ABINIT gives the forces and stresses, and our own scripts fit the constants to them. Outside our DFT code they also relax the atoms, and they correct VASP's stress for its cutoff."}, "notes": ["VASP strained the relaxed crystal, in vdW-DF2."], "structure": {"origin_choice": 2, "cell": {"a": 8.365}, "sites": [["Mn", "8a", 0.125, 0.125, 0.125], ["Al", "16d", 0.5, 0.5, 0.5], ["O", "32e", 0.2664, 0.2664, 0.2664]], "relaxed_in": "vdW-DF2", "starting_structure": "a calculated one from the Materials Project"}, "values": {"bulk_modulus_in_GPa": 171, "shear_modulus_in_GPa": 77, "Young's_modulus_in_GPa": 201}, "notes_on_the_results": {"notes": ["Elastic constants in GPa (atoms relaxed under strains of about 1%): C₁₁ = 244, C₁₂ = 134, C₄₄ = 96.5.", "A polycrystal, by Hill's mean: bulk modulus 171 GPa, shear modulus 76.9 GPa, Young's modulus 201 GPa, Poisson's ratio 0.30."]}, "run_times": {"this_calculation": ["The learned potential PET-OMat, finite-difference Hessian to precondition DFT's relaxation, 3 runs (14 atoms): 14 s each on 4 vCPUs (AMD EPYC), summing to 42 s.", "VASP, vdW-DF2 relaxation in a fixed cell for the elastic constants, 3 runs (14 atoms, 5×5×5 k-mesh, spin-polarised): from 3.5 min (2 steps) to 6.5 min (3 steps) on 16 vCPUs (AMD EPYC), summing to 15 min.", "Together these used 4.1 vCPU-hours."]}}